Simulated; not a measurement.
{"formula": "Na3Cu(NO3)(P2O7)·3H2O", "space_group": "P2_1/m", "property": "a calculation that gave no result", "of": {"calculation": "Bader's analysis"}, "method": {"name": "Bader's analysis, for the crystal as relaxed in r²SCAN+U (U = 3 eV on Cu)", "program": "dft"}, "notes": ["The remaining notes are on the crystal's structure and ground state.", "In our tests on ten oxides and oxychlorides of divalent Cu, the gap in r²SCAN with a U missed measured ones by 0.4 eV on average, and was from 1.0 too narrow to 0.4 too wide.", "r²SCAN+U can choose the wrong magnetic order, or give one to a crystal that really has none."], "structure": {"cell": {"a": 7.232, "b": 8.222, "c": 9.882, "beta": 107.31}, "sites": [["Na", "2e", 0.3376, 0.25, 0.569], ["Na", "4f", 0.4697, 0.0353, 0.1794], ["Cu", "2a", 0, 0, 0], ["P", "2e", 0.2314, 0.25, 0.8714], ["P", "2e", 0.8262, 0.25, 0.7525], ["N", "2e", 0.1201, 0.25, 0.2763], ["H", "2e", 0.5889, 0.25, 0.0016], ["H", "2e", 0.7671, 0.25, 0.1337], ["H", "4f", 0.1699, 0.5734, 0.613], ["H", "4f", 0.3004, 0.6077, 0.5192], ["O", "2e", 0.0161, 0.25, 0.1495], ["O", "2e", 0.0414, 0.25, 0.7322], ["O", "2e", 0.0413, 0.25, 0.3738], ["O", "2e", 0.3005, 0.25, 0.3062], ["O", "2e", 0.4051, 0.25, 0.8165], ["O", "2e", 0.6257, 0.25, 0.1048], ["O", "2e", 0.6817, 0.25, 0.6064], ["O", "4f", 0.1859, 0.5954, 0.1655], ["O", "4f", 0.2226, 0.0943, 0.9536], ["O", "4f", 0.2866, 0.5349, 0.5946]], "relaxed_in": "r²SCAN+U (U = 3 eV on Cu)", "starting_structure": "a measured one from the Crystallography Open Database"}, "ground_state": {"method": "r²SCAN+U", "program": "dft", "energy_above_hull_meV_per_atom": 0, "magnetic_order": "antiferromagnetic"}, "notes_on_the_results": {"notes": ["The DFT code has no result, since this run didn't finish."]}, "run_times": {"this_calculation": ["r²SCAN+U single point with Bader charges, stopped by an error, 2 runs (52 atoms, 72 k-points, spin-polarised): 4.8 to 5.3 min each on 16 vCPUs (AMD EPYC).", "r²SCAN+U single point with Bader charges, stopped by an error (52 atoms, 72 k-points, spin-polarised): 5.9 min on 32 vCPUs (AMD EPYC).", "Together these used 5.9 vCPU-hours."]}}